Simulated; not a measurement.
{"formula": "BaTe2", "space_group": "I4/mcm", "property": "point defect", "of": {"defect": "interstitial H"}, "method": {"name": "r²SCAN+rVV10 supercell at one k-point, searched from several starting structures in PBEsol, corrected for its size, and set against HSE06's band edges", "program": "VASP 6.6.1, with our DFT code for the band edges and the permittivity, and pydefect 0.10.1 for the correction", "known_error": "This sort of defect wasn't checked systematically, but donors' levels deeper than 0.1 eV were 0.4 eV from measured ones on average, and anion vacancies' 0.6 eV; formation energies were 0.5 eV off for Schottky and Frenkel pairs, nearly all in halides, and a like calculation of neutral oxygen vacancies was 0.8 eV off."}, "notes": ["Charges from +1 to −1 were calculated, in a supercell of 48 atoms whose images lie 13.5 Å apart. There, at one mean-value k-point, away from Γ, VASP relaxed eleven defect structures with PBEsol, and then, with r²SCAN+rVV10, the best at each charge that the defect held. A relaxation stops, often at its first step in the second functional, once it is predicted to gain under 4 meV more in the first or 8 meV in the second, and that gain is counted. One that runs out of steps may have up to 50 meV left. The size correction (after Kumagai and Oba) uses a static permittivity of 9.6 to 11.8 by axis.", "H₂ is taken as no richer than at 1000 K and 1 bar, and all else is at 0 K.", "Only the nearest neighbours are listed, so longer bonds may be left out.", "The remaining notes are on the crystal's structure and ground state.", "Without spin–orbit coupling, a narrow gap in r²SCAN+rVV10 of a compound of Sb, Te, Hg or Tl can be too wide as well as too narrow."], "caution": "The crystal's structure or ground state is in some doubt; see the notes after the results.", "structure": {"cell": {"a": 7.204, "c": 8.925}, "sites": [["Ba", "4a", 0, 0, 0.25], ["Te", "8h", 0.1368, 0.6368, 0]], "relaxed_in": "r²SCAN+rVV10", "starting_structure": "a calculated one from the Materials Project"}, "values": {"host_band_gap_eV": 1.12, "stable_charges": [1, -1], "further_charges_may_be_stable": true, "transition_levels": [{"charges": "+1/-1", "above_valence_band_eV": 0.28, "below_conduction_band_eV": 0.84}], "formation_energy_with_fermi_level_at_valence_band_top_eV": {"+1": 1.78, "0": 2.1, "-1": 2.35}, "formation_energy_with_fermi_level_in_mid_gap_eV": 1.79, "growth_for_these_energies": {"favours_the_defect": "most", "chemical_potentials_from_elements_at_0_K_eV": {"H": -0.71}, "in_equilibrium_with": ["H₂ gas at 1000 K and 1 bar"]}, "capture_of_a_carrier": {"charge_before": 1, "captures": "electron", "zero_phonon_line_eV": 0.8, "relaxation_energy_eV": 0.62, "mean_phonon_energy_meV": 11, "huang_rhys_factor": 54.4, "classical_barrier_to_nonradiative_capture_eV": 0.01, "emission_peak_if_radiative_eV": null, "emission_width_at_300_K_eV": null}}, "ground_state": {"method": "r²SCAN+rVV10", "program": "our DFT code", "energy_above_hull_meV_per_atom": 0, "magnetic_order": "none"}, "notes_on_the_results": {"notes": ["Aligned by the mean electrostatic potential, HSE06's valence-band top lies 0.22 eV below r²SCAN+rVV10's, and its conduction-band bottom 0.23 eV above r²SCAN+rVV10's, whose gap is 0.67 eV with the supercell's settings. These values leave out spin–orbit coupling, which narrows the ground state's gap by 0.05 eV. Unless it is said below, a deep level stays put while those edges move, so its depth changes by that edge's shift.", "The level (+1/−1) takes more than one electron at once, but there the charge 0 lies 0.04 eV higher, so near that a negative U isn't shown.", "At a charge of +1, it has 1 Te at 1.69 Å. At a charge of −1, it has 1 Te at 1.77 Å.", "At a charge of +1 the defect can capture an electron from the conduction-band bottom, which frees 0.80 eV. The atoms then move, by 7.7 amu^½ Å in mass-weighted distance, and give 0.62 eV to phonons, so the emission peaks at 0.18 eV. Of that relaxation, 0.06 eV is the correction for the cell's size, mostly for the ions' polarisation beyond it. The motion and its forces are only those within the cell. By the forces that set off that motion, the phonons' mean energy is 11 meV, and so the Huang–Rhys factor is 54. That makes the band 0.20 eV wide at half its height in the cold, and 0.42 eV at 300 K. The two states' parabolas cross 0.01 eV up, which is the classical barrier to capture without light. Any error in HSE06's gap passes into these energies. This capture is at the level (+1/0), 0.32 eV above the valence-band top and 0.80 eV below the conduction-band bottom. That isn't among the levels above, since the state at a charge of 0 misses being stable by 0.04 eV where it comes nearest. In that state, with one unpaired electron and 67% of the atoms' spin on two Te, it has 1 Te at 1.76 Å. Stiff modes rule the phonons' mean energy, so the Huang–Rhys factor is a lower bound. By these energies so much of what the capture frees goes to phonons that it would hardly give light, so its peak and width are only for information. In our tests in GaN, this method's emission peaks were 0.15 to 0.9 eV too low.", "H is bonded at −1 as it is at +1, so it isn't a hydride there, and the two electrons are on the host.", "The remaining notes are on the crystal's structure and ground state.", "Learned potentials relaxed some other structures of this formula and put them higher, and DFT didn't calculate them, so one may still be lower."]}, "run_times": {"this_property": ["Our DFT code, r²SCAN single point, 2 runs (6 atoms): 7 s (75 k-points) and 7 s (192 k-points) on 4 vCPUs (AMD EPYC).", "Our DFT code, r²SCAN single point with band energies, 3 runs (6 atoms, 5×5×5 k-mesh): from 7 s (bands at 11 k-points) to 12 s (bands at 59 k-points) on 4 vCPUs (AMD EPYC), summing to 27 s.", "Our DFT code, HSE06 single point with band energies (6 atoms, 75 k-points, bands at 5 k-points): 80 s on 16 vCPUs (AMD EPYC).", "Our DFT code, r²SCAN DFPT Γ-point phonons, permittivity and Born charges with their ground state (6 atoms, 75 k-points, 7×7×7 k-mesh for the density and further k-points of its own for the field's response): 44 s on 16 vCPUs (AMD EPYC).", "pydefect, finite-size charge corrections, 12 runs: 2 to 3 s each on 4 vCPUs (AMD EPYC), summing to 27 s.", "Its runs, timed or not, include those on the perfect crystal, and any on an element, but not those behind its hull of competing phases."]}}